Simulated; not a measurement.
{"formula": "CaPdCu2Ga4", "space_group": "R-3m", "property": "relaxed structure and formation energy", "method": {"name": "r²SCAN", "program": "dft", "known_error": "On alloys and other crystals with few anions or none in our tests, it missed measured formation enthalpies by 0.05 eV per atom and volumes by 1.5% on average. Its competing phases and elements may have used any of our builds. Put on one zero, their energies agreed within 0.13 meV per atom in nine of ten, but about one magnetic run in fifty ended in another state."}, "notes": ["A learned potential took the relaxation's first steps, and DFT finished it. No distortion of lower symmetry was looked for, except any that an order of spins or orbitals brings, so the crystal may be unstable against one.", "The hull is built from a list of measured and predicted phases of these elements, in the same method. Most of those were relaxed by a learned potential and then loosely by DFT, which in a few left the potential's cell as it was.", "In our tests the cohesive energies of 22 transition metals missed by 0.4 eV per atom on average, and a compound carries its elements' errors in proportion.", "The states at the Fermi level are averaged over about 0.1 eV.", "A label such as Ga1 counts that element's sites, in the structure's order.", "The formation energy is relative to fcc Ca, fcc Pd (ferromagnetic in r²SCAN, unlike the real metal; the moments lower that metal by about 10 meV per Pd atom), fcc Cu and α-Ga.", "Our list of phases has no other structure of this formula, so none was compared."], "structure": {"cell": {"a": 4.143, "c": 27.628}, "sites": [["Ca", "3a", 0, 0, 0], ["Pd", "3b", 0, 0, 0.5], ["Cu", "6c", 0, 0, 0.2322], ["Ga", "6c", 0, 0, 0.126], ["Ga", "6c", 0, 0, 0.4039]], "relaxed_in": "r²SCAN", "before_relaxation": {"source": "a calculated one from the Alexandria database", "space_group": "R-3m", "cell": {"a": 4.204, "c": 27.667}, "sites": [["Ca", "3a", 0, 0, 0], ["Pd", "3b", 0, 0, 0.5], ["Cu", "6c", 0, 0, 0.2328], ["Ga", "6c", 0, 0, 0.1261], ["Ga", "6c", 0, 0, 0.4025]]}}, "values": {"formation_energy_eV_per_atom": -0.352, "energy_above_hull_meV_per_atom": 100, "cohesive_energy_eV_per_atom": 3.52, "band_gap_eV": 0.0, "states_at_fermi_level_per_eV_per_atom": 0.31, "unenhanced_sommerfeld_coefficient_mJ_per_K2_per_mol_of_atoms": 0.73, "density_g_per_cm3": 6.7, "volume_Å3_per_atom": 17.11, "magnetic_order": "none", "dimensions_of_bonding": 3, "is_polar": false, "nearest_neighbours_Å": {"Cu–Ga": 2.49, "Pd–Ga": 2.64, "Ca–Ga": 3.09}, "neighbours": {"Ca": "6 Ga at 3.09 Å", "Pd": "8 Ga (6 at 2.64 and 2 at 2.66 Å) and 6 Cu at 3.00 Å", "Cu": "7 Ga (3 at 2.49, 3 at 2.54 and 1 at 2.93 Å) and 3 Pd at 3.00 Å", "Ga1": "4 Cu (3 at 2.49 and 1 at 2.93 Å), 3 Pd at 2.64 Å and 3 Ga at 2.84 Å", "Ga2": "3 Cu at 2.54 Å, 1 Pd at 2.66 Å, 3 Ga at 2.84 Å and 3 Ca at 3.09 Å"}, "shortest_distances_of_other_pairs_Å": {"Ca–Cu": 3.68}, "lowest_mixture_of_other_formulas": [{"formula": "CaPdGa3", "space_group": "Cmcm", "share_of_atoms": 0.562, "formation_energy_eV_per_atom": -0.653, "structure_is_by_analogy": true}, {"formula": "Cu9Ga4", "space_group": "P-43m", "share_of_atoms": 0.325, "formation_energy_eV_per_atom": -0.118, "structure_is_from": "the Materials Project"}, {"formula": "Ca2Pd3Ga9", "space_group": "C2/c", "share_of_atoms": 0.058, "formation_energy_eV_per_atom": -0.581, "structure_is_from": "Alexandria"}, {"formula": "CaCu6Ga6", "space_group": "Immm", "share_of_atoms": 0.054, "formation_energy_eV_per_atom": -0.243, "structure_is_from": "Alexandria"}], "energy_above_that_mixture_meV_per_atom": 100}, "notes_on_the_results": {"notes": ["No lower state came from starting with parallel spins."]}, "run_times": {"relaxation_and_ground_state": ["The learned potential PET-MAD, first guess at the structure, which DFT may not use (8 atoms): 14 s on 4 vCPUs (Intel Xeon).", "r²SCAN single point, 5 runs (8 atoms): from 9 s (100 k-points, spin-polarised) to 26 s (722 k-points) on 4 vCPUs, summing to 83 s.", "r²SCAN relaxation (8 atoms, 338 k-points, 6 steps): 7 s on 16 vCPUs (AMD EPYC).", "r²SCAN single point with band energies (8 atoms, 392 k-points, bands at 208 k-points): 6 s on 16 vCPUs (AMD EPYC).", "Together these used 9.9 vCPU-minutes."]}}